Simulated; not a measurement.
{"formula": "BaSr3Bi2O", "space_group": "I4mm", "property": "surface energy and band edges", "of": {"face": "(0 0 1)", "terminations": ["Ba, with Bi at 0.70 Å beneath it as cut", "Sr, with Bi at 0.45 Å beneath it as cut"]}, "method": {"name": "r²SCAN+rVV10 on a slab", "program": "dft"}, "notes": ["The cut breaks 3.9 Ba–Bi (3.42 Å) and 3.9 Sr–Bi (3.67 Å) bonds per nm², for the two new faces together.", "The slab's two sides differ, so its energy and stress are their means, and any pair of numbers is in the order of the terminations.", "The slab is bare and stoichiometric. A learned potential (PET-OMat) chose its cut.", "The values leave out spin–orbit coupling.", "The remaining notes are on the crystal's structure and ground state.", "The ground state's two gaps alone don't show whether spin–orbit coupling has inverted the bands.", "Without spin–orbit coupling, the gap in r²SCAN+rVV10 of a compound of Pb, Bi or Po can be far wider than the real one, as it is in PbTe and Bi₂Te₃.", "With spin–orbit coupling a gap in r²SCAN+rVV10 is usually too narrow, unless the bands are inverted, so it needn't be nearer the real one than the gap without."], "caution": "Some of these results are doubtful; see the notes after them.", "values": {"mean_surface_energy_J_per_m2": null, "ionisation_energy_eV": null, "electron_affinity_eV": null}, "structure": {"cell": {"a": 5.041, "c": 17.966}, "sites": [["Ba", "2a", 0, 0, 0], ["Sr", "2a", 0, 0, 0.3346], ["Sr", "4b", 0, 0.5, 0.1768], ["Bi", "2a", 0, 0, 0.5391], ["Bi", "2a", 0, 0, 0.8094], ["O", "2a", 0, 0, 0.1913]], "relaxed_in": "r²SCAN+rVV10", "starting_structure": "a calculated one, made by putting other elements into a structure from the Materials Project or the Crystallography Open Database and relaxing it with the learned potential PET-OMat", "slab": {"atoms": 21, "thickness_A": 26.9, "surface_cell": {"a": 5.04, "b": 5.04, "gamma": 90.0}}}, "ground_state": {"method": "r²SCAN+rVV10", "program": "dft", "energy_above_hull_meV_per_atom": 0, "magnetic_order": "none"}, "notes_on_the_results": {"notes": ["As cut, the slab has an electric field inside, from a polar cut or from charge that passes between its sides, and it wasn't relaxed. Another termination of this face needn't have one. Such a field tilts a slab's levels, and makes its energy depend on its thickness. So its figures are unreliable, and none is given as a value."], "on_the_method": {"known_error": "None applies, since it gives no value."}}, "run_times": {"this_property": ["The learned potential PET-OMat, first guess at the structure, which DFT may not use (7 atoms): 10 s on 4 vCPUs (AMD EPYC).", "The learned potential PET-OMat, screening and relaxations of candidate slabs, 4 runs (at most 128 atoms): from 33 s (1 face) to 2.4 min (13 faces) on 16 vCPUs, summing to 4.4 min.", "r²SCAN+rVV10 single point, 9 runs: from 8 s (7 atoms, 48 k-points) to 3.4 min (21 atoms, 121 k-points, cell with vacuum) on 4 vCPUs, summing to 7.6 min.", "r²SCAN+rVV10 single point, 5 runs: from 19 s (7 atoms, 968 k-points) to 4.1 min (56 atoms, 33 k-points, cell with vacuum) on 16 vCPUs (AMD EPYC), summing to 10 min.", "r²SCAN+rVV10 relaxation in a fixed cell, 12 runs (cell with vacuum): from 28 s (28 atoms, 6 k-points, 5 steps) to 15 min (112 atoms, 8 k-points, 9 steps) on 16 vCPUs, summing to 39 min.", "r²SCAN+rVV10 single point, 20 runs: from 6 s (14 atoms, 44 k-points) to 15 min (112 atoms, 18 k-points, cell with vacuum) on 16 vCPUs, summing to 62 min.", "r²SCAN+rVV10 single point, 4 runs: from 46 s (21 atoms, 8 k-points, cell with vacuum) to 73 s (28 atoms, 4 k-points, cell with vacuum) on 4 vCPUs (Intel Xeon), summing to 4.2 min.", "r²SCAN+rVV10 single point with band energies, 5 runs (cell with vacuum): from 62 s (42 atoms, 9 k-points, bands at 17 k-points) to 16 min (112 atoms, 18 k-points, bands at 10 k-points) on 16 vCPUs, summing to 31 min.", "HSE06 single point (7 atoms, 64 k-points): 14 s on 16 vCPUs (AMD EPYC).", "r²SCAN+rVV10 single point with band energies, 2 runs (7 atoms, bands at 1 k-point): 5 s (32 k-points) and 10 s (64 k-points) on 4 vCPUs.", "HSE06 single point, 5 runs (cell with vacuum): from 1.8 min (21 atoms, 8 k-points) to 15 min (70 atoms, 4 k-points) on 16 vCPUs, summing to 26 min.", "Together these used 47 vCPU-hours.", "These runs were for 6 cuts of its faces together."]}}